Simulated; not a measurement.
{"formula": "FrNiVF6", "space_group": "Imma", "property": "electric field gradients and quadrupole couplings", "method": {"name": "r²SCAN+U (U = 2.4 eV on Ni and 1 eV on V)", "program": "our DFT code", "known_error": "In our tests on 74 crystals, none a known magnet or with a U, 83 quadrupole couplings lay typically 10% from the measured ones, but small ones can be far off, and in four salts with nearly degenerate d orbitals Fe's Mössbauer splittings were mostly 1.6 to 3 times too large."}, "notes": ["The gradients are for atoms at rest. Vzz is the tensor's principal value of largest size. A coupling is the size of eQVzz/h, for the isotope's tabulated quadrupole moment Q (Stone, IAEA, INDC(NDS)-0833, 2021). A site's number counts its element's sites in the structure's order.", "The gradient at Ni is less sure than the known error says. In our repeats of gradients over 0.3 × 10²¹ V/m² that passed our other checks, our DFT code's and VASP's sizes differed by over a quarter at 17 of 48 sites of Ni and 12 of 44 of Ir, against 4% of all others.", "We haven't compared a gradient at Fr with measurement, so the known error doesn't cover it.", "The gradients are those of the magnetic state, whose order, uneven filling of the orbitals or slight distortion can give a site a gradient or an asymmetry that the structure's symmetry forbids. Where it makes a site's atoms differ, the largest is given. An NQR line leaves out the hyperfine field of that order, which would split it.", "The values leave out spin–orbit coupling.", "The remaining notes are on the crystal's structure and ground state.", "Nearly all the compounds of Fr from which the hull is built are copies of like elements' compounds, so a missing competing phase is likelier than usual.", "In our tests on five chlorides and bromides, the gap in r²SCAN with a U was up to 1.5 eV too narrow. We have tested no fluoride, whose gap may be several eV too narrow.", "r²SCAN+U can choose the wrong magnetic order, or give one to a crystal that really has none."], "caution": "The crystal's structure or ground state is in some doubt; see the notes after the results.", "structure": {"cell": {"a": 7.305, "b": 7.461, "c": 10.383}, "sites": [["Fr", "4e", 0, 0.25, 0.6205], ["Ni", "4c", 0.25, 0.25, 0.25], ["V", "4a", 0, 0, 0], ["F", "4e", 0, 0.25, 0.3214], ["F", "4e", 0, 0.25, 0.9324], ["F", "16j", 0.1873, 0.0545, 0.1229]], "relaxed_in": "r²SCAN+U (U = 2.4 eV on Ni and 1 eV on V)", "starting_structure": "a guess, made by putting other elements into another crystal's structure, with its cell estimated from like compounds, by learned potentials and a fit to DFT's volumes"}, "values": {"sites": {"Fr": {"Vzz_1e21_V_per_m2": -3.26, "asymmetry": 0.79}, "Ni": {"Vzz_1e21_V_per_m2": -3.81, "asymmetry": 0.08, "isotope": "61Ni", "quadrupole_coupling_size_MHz": 14.9, "highest_NQR_line_MHz": 7.47}, "V": {"Vzz_1e21_V_per_m2": -8.47, "asymmetry": 0.12, "Vzz_axis": "towards a neighbouring F", "isotope": "51V", "quadrupole_coupling_size_MHz": 10.7, "highest_NQR_line_MHz": 2.28}, "F1": {"Vzz_1e21_V_per_m2": 9.13, "asymmetry": 0.38}, "F2": {"Vzz_1e21_V_per_m2": 8.34, "asymmetry": 0.34}, "F3": {"Vzz_1e21_V_per_m2": 8.02, "asymmetry": 0.36}}}, "ground_state": {"method": "r²SCAN+U", "program": "our DFT code", "energy_above_hull_meV_per_atom": 0, "magnetic_order": "antiferromagnetic"}, "notes_on_the_results": {"notes": ["Among the atoms of V, Vzz lies along 2 different directions.", "By Löwdin's projections, V's d orbitals hold 3.08 electrons, and dxy + dx²−y² − (dxz + dyz)/2 − dz² is −0.73, with z along the axis of Vzz. These counts move charge from anions to cations, so they compare only between sites with like neighbours, and to about 0.03 electron. A positive imbalance makes Vzz more positive, but uneven p orbitals, which aren't counted, often outweigh it.", "The remaining notes are on the crystal's structure and ground state.", "The electrons with a U may settle in several states, and this is the lowest that a search found in this cell."]}, "run_times": {"this_property": ["Our DFT code, r²SCAN+U single point with electric field gradients (18 atoms, 5×5×5 k-mesh, spin-polarised): 29 s on 16 vCPUs (AMD EPYC).", "Our DFT code, r²SCAN+U single point (18 atoms, 5×5×5 k-mesh, spin-polarised): 88 s on 16 vCPUs (Intel Xeon).", "Together these used 31 vCPU-minutes."]}}